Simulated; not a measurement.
{"formula": "K3Bi2V3O12", "space_group": "C2/c", "property": "effective masses", "method": {"name": "r²SCAN without spin–orbit coupling or phonons, as the bare bands' conductivity masses, averaged over each edge's carriers at 300 K", "program": "The DFT code and BoltzTraP2 26.3.1"}, "notes": ["A carrier's mass is the harmonic mean over directions.", "The distance to the next band is the least at one k-point, among the states within 0.1 eV of the edge.", "Spin–orbit coupling on its heavy atoms can change the masses markedly.", "Coordinates of k are in the reciprocal axes of the conventional cell.", "The remaining notes are on the crystal's structure and ground state.", "With spin–orbit coupling a gap in r²SCAN is usually too narrow, so it needn't be nearer the real one than the gap without."], "caution": "Some of these results are doubtful; see the notes after them.", "structure": {"cell": {"a": 13.949, "b": 13.833, "c": 7.123, "beta": 113.09}, "sites": [["K", "4a", 0, 0, 0], ["K", "4e", 0, 0.2258, 0.25], ["K", "4e", 0, 0.4837, 0.25], ["Bi", "8f", 0.2345, 0.3544, 0.154], ["V", "4e", 0, 0.7441, 0.25], ["V", "8f", 0.241, 0.3891, 0.6372], ["O", "8f", 0.0709, 0.3313, 0.9531], ["O", "8f", 0.0746, 0.184, 0.6712], ["O", "8f", 0.1473, 0.0635, 0.3554], ["O", "8f", 0.1652, 0.4804, 0.6581], ["O", "8f", 0.1761, 0.3348, 0.4015], ["O", "8f", 0.2346, 0.1918, 0.156]], "relaxed_in": "r²SCAN", "starting_structure": "a measured one from the Crystallography Open Database"}, "values": {"electron_mass_mₑ": 3.7, "electron_masses_by_direction_mₑ": {"at 8° from c": 2.6, "along b": 2.7, "at 8° from the normal to the bc plane": 14}, "electron_density_of_states_mass_mₑ": 6.1, "effective_density_of_conduction_states_at_300_K_per_cm3": 3.8e+20, "conduction_bottom_at": "near k = (0.04, 0, 0.41)", "distance_to_the_next_conduction_band_eV": 0.0, "hole_mass_mₑ": 3.6, "hole_masses_by_direction_mₑ": {"at 4° from c": 1.8, "at 4° from the normal to the bc plane": 6.9, "along b": 8.9}, "hole_density_of_states_mass_mₑ": 5.5, "effective_density_of_valence_states_at_300_K_per_cm3": 3.3e+20, "valence_top_at": "near k = (0.35, 0.03, 0.42)", "distance_to_the_next_valence_band_eV": 0.0}, "ground_state": {"method": "r²SCAN", "program": "dft", "energy_above_hull_meV_per_atom": 0, "magnetic_order": "none"}, "notes_on_the_results": {"notes": ["The remaining notes are on the crystal's structure and ground state.", "The ground state's band edges weren't searched for again with spin–orbit coupling, so its gap with that may be too wide.", "Without spin–orbit coupling, a wide gap in r²SCAN of an oxide of Bi is typically within about 10% of the measured edge of absorption."], "on_the_method": {"known_error": "We have no test on bands as narrow as its electrons' and holes', whose masses depend strongly on the functional, and whose real carriers often hop as small polarons."}}, "run_times": {"this_property": ["r²SCAN single point with band energies, 6 runs (40 atoms, 18 k-points): from 12 s (bands at 2 k-points) to 92 s (bands at 320 k-points) on 16 vCPUs (AMD EPYC), summing to 5.6 min.", "BoltzTraP2, band interpolation and Boltzmann transport (40 atoms, 10 bands, 472 irreducible k-points): 7 s on 4 vCPUs (AMD EPYC).", "Together these used 90 vCPU-minutes."]}}